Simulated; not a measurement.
{"formula": "La2Ni2SbAs", "space_group": "P-6m2", "property": "surface energy and work function", "of": {"face": "(0 0 0 1)", "terminations": ["half a plane of La, with NiAs at 2.00 Å beneath it as cut", "half a plane of La, with NiSb at 2.22 Å beneath it as cut"]}, "method": {"name": "r²SCAN on a slab", "program": "dft", "known_error": "In our r²SCAN tests, work functions were 0.2 eV too low on average and up to 0.7 (37 faces of 16 crystals), and five elements' mean surface energies within 21% of measurement; compounds' are untested."}, "notes": ["The slab has no spin, so any moment that Ni would take up at the face is left out.", "The surface stress is rough: in our test on one face of a metal, it went from 0.8 to 1.9 N/m with the mesh and the thickness.", "The cut leaves half of one plane on each side, and a face that ends in a whole plane can have very different values.", "The cut breaks 19.0 La–Ni (3.18 to 3.32 Å), 9.5 La–As (3.18 Å), 9.5 La–Sb (3.32 Å) and 3.2 La–La (4.00 Å) bonds per nm², for the two new faces together.", "The slab's two sides differ, so its energy and stress are their means, and any pair of numbers is in the order of the terminations.", "The slab is bare and stoichiometric. A learned potential (PET-OMat) chose its cut and starting positions, from which r²SCAN relaxed it, with its middle held. A reconstruction may have been missed, and no other thickness was tried.", "The values leave out spin–orbit coupling."], "caution": "Some of these results are doubtful; see the notes after them.", "structure": {"cell": {"a": 4.272, "c": 8.443}, "sites": [["La", "2g", 0, 0, 0.2369], ["Ni", "1c", "1/3", "2/3", 0], ["Ni", "1f", "2/3", "1/3", 0.5], ["Sb", "1d", "1/3", "2/3", 0.5], ["As", "1e", "2/3", "1/3", 0]], "relaxed_in": "r²SCAN", "starting_structure": "a calculated one from the Open Quantum Materials Database", "slab": {"atoms": 24, "thickness_A": 16.9, "surface_cell": {"a": 4.27, "b": 7.4, "gamma": 90.0}}}, "values": {"mean_surface_energy_J_per_m2": 1.35, "work_function_eV": [2.04, 1.75], "mean_tensile_surface_stress_averaged_over_directions_N_per_m": 0.0, "outer_atoms_move_out_from_slab_middle_A": [{"La": -0.39}, {"La": -0.43}]}, "ground_state": {"method": "r²SCAN", "program": "dft", "energy_above_hull_meV_per_atom": 71, "magnetic_order": "none"}, "notes_on_the_results": {"notes": ["Those differ slightly, which adds to the error of any difference between the runs, and can by itself fail a check.", "Another cut of this face gives 1.44 J/m², as the mean of its two sides."]}, "run_times": {"this_property": ["The learned potential PET-OMat, first guess at the structure, which DFT may not use (6 atoms): 11 s on 4 vCPUs (AMD EPYC).", "The learned potential PET-OMat, screening and relaxations of candidate slabs, 3 runs (at most 112 atoms): from 22 s (1 face) to 4.8 min (13 faces) on 16 vCPUs, summing to 6.2 min.", "r²SCAN relaxation in a fixed cell, 4 runs (cell with vacuum): from 38 s (12 atoms, 81 k-points, 5 steps) to 5.5 min (60 atoms, 20 k-points, 5 steps) on 16 vCPUs (Intel Xeon), summing to 13 min.", "r²SCAN single point, 5 runs: from 37 s (12 atoms, 832 k-points) to 10 min (60 atoms, 42 k-points, cell with vacuum) on 16 vCPUs, summing to 16 min.", "r²SCAN single point, 4 runs: from 43 s (6 atoms, 1,352 k-points) to 4.9 min (6 atoms, 1,560 k-points) on 4 vCPUs (Intel Xeon), summing to 12 min.", "r²SCAN relaxation in a fixed cell (24 atoms, 45 k-points, cell with vacuum, 7 steps): 5.5 min on 16 vCPUs (AMD EPYC).", "r²SCAN single point (24 atoms, 104 k-points, cell with vacuum): 5.3 min on 16 vCPUs (Intel Xeon).", "Together these used 13 vCPU-hours.", "These runs were for 5 cuts of its faces together."]}}